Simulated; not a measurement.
{"formula": "Hf3Co2Pd", "space_group": "P4/mmm", "property": "electric field gradients and quadrupole couplings", "method": {"name": "r²SCAN", "program": "our DFT code", "known_error": "In our tests on 74 crystals, none a known magnet or with a U, 83 quadrupole couplings lay typically 10% from the measured ones, but small ones can be far off, and in four salts with nearly degenerate d orbitals Fe's Mössbauer splittings were mostly 1.6 to 3 times too large."}, "notes": ["The gradients are for atoms at rest. Vzz is the tensor's principal value of largest size. A coupling is the size of eQVzz/h, for the isotope's tabulated quadrupole moment Q (Stone, IAEA, INDC(NDS)-0833, 2021). A site's number counts its element's sites in the structure's order.", "Spin–orbit coupling is left out, which can move the gradients at and beside Hf. In our tests it moved some heavy elements' by next to nothing, and Bi's in Bi₂Se₃ by over half.", "The gradient at Pd is what is left of large parts that cancel. In our repeats of gradients over 0.3 × 10²¹ V/m² that passed our other checks, our DFT code's and VASP's sizes differed by over a quarter at 3 of 36 sites of Pd and 12 of 55 of Pt.", "The gradients are those of the magnetic state, whose order, uneven filling of the orbitals or slight distortion can give a site a gradient or an asymmetry that the structure's symmetry forbids. Where it makes a site's atoms differ, the largest is given. An NQR line leaves out the hyperfine field of that order, which would split it.", "The remaining notes are on the crystal's structure and ground state.", "r²SCAN puts the magnetic metals Cr, Fe and Co too low in energy beside many of their compounds, so one that has been made can seem unstable, most of all where that element is among its competing phases.", "r²SCAN can give a metal moments that are too large, or that the real one lacks, and can choose the wrong order."], "caution": "Some of these results are doubtful; see the notes after them.", "structure": {"cell": {"a": 3.175, "c": 9.912}, "sites": [["Hf", "1a", 0, 0, 0], ["Hf", "2g", 0, 0, 0.32], ["Co", "2h", 0.5, 0.5, 0.1598], ["Pd", "1d", 0.5, 0.5, 0.5]], "relaxed_in": "r²SCAN", "starting_structure": "a calculated one from the Alexandria database"}, "values": {"sites": {"Hf1": {"Vzz_1e21_V_per_m2": null}, "Hf2": {"Vzz_1e21_V_per_m2": -1.08, "asymmetry": 0.0, "isotope": "177Hf", "quadrupole_coupling_size_MHz": 88.3, "highest_NQR_line_MHz": 18.9}, "Co": {"Vzz_1e21_V_per_m2": -0.67, "asymmetry": 0.0, "Vzz_axis": "along c", "isotope": "59Co", "quadrupole_coupling_size_MHz": 6.85, "highest_NQR_line_MHz": 1.47}, "Pd": {"Vzz_1e21_V_per_m2": -3.76, "asymmetry": 0.0, "isotope": "105Pd", "quadrupole_coupling_size_MHz": 60.0, "highest_NQR_line_MHz": 18.0}}}, "ground_state": {"method": "r²SCAN", "program": "our DFT code", "energy_above_hull_meV_per_atom": 36, "magnetic_order": "antiferromagnetic"}, "notes_on_the_results": {"notes": ["In 10²¹ V/m², Vzz comes out as −0.11 (asymmetry 0.00) at Hf1. That isn't given as a value, since it changes much with the k-points.", "At Co, a coarser mesh of k-points changes the gradient by 15%.", "By Löwdin's projections, Co's d orbitals hold 7.75 electrons, and dxy + dx²−y² − (dxz + dyz)/2 − dz² is −0.05, with z along the axis of Vzz. These counts move charge from anions to cations, so they compare only between sites with like neighbours, and to about 0.03 electron. A positive imbalance makes Vzz more positive, but uneven p orbitals, which aren't counted, often outweigh it.", "At Hf2 and Pd, a coarser mesh of k-points may change the gradient by up to a quarter, or by 0.04 × 10²¹ V/m² where it is small."]}, "run_times": {"this_property": ["Our DFT code, r²SCAN single point with electric field gradients, 2 runs (12 atoms, spin-polarised): 20 s (484 k-points) and 58 s (968 k-points) on 16 vCPUs (AMD EPYC).", "Our DFT code, r²SCAN single point (12 atoms, 484 k-points, spin-polarised): 33 s on 16 vCPUs (AMD EPYC).", "Together these used 30 vCPU-minutes."]}}